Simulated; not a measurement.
{"fragment": "Cl", "formula": "Cl", "covered_by": "C2H5*, 9 in the cell, or 6.2 a nm²", "face": "θ-CuAl₂(001)", "about": "Part of a network of reactions for the thermal atomic layer deposition of CuAl2 on itself. The slab was cut from the crystal at rev-vdW-DF2's lattice (a = 6.044, c = 4.870 Å), and is 7.1 Å thick, with its lowest 55% of atoms held and Al outermost. In rev-vdW-DF2 it had the lowest surface energy of 29 endings of 9 low-index faces that aren't polar, each in its smallest cell, at chemical potentials midway between those of the film's equilibria with its two neighbouring solids. In rev-vdW-DF2's tests of this slab with Cl, CO and an adatom, a finer k-mesh than the energies' moved an energy of adsorption by up to 0.07 eV (5.8%), a wider cell (where the site was the same) by 0.02 eV (1.8%), and more held layers by 0.10 eV (8.0%), where the percentages are of those energies' mean size. The film is taken to be this form of the crystal, though it may grow in another, or be amorphous.", "method": "Plane-wave PAW DFT in our DFT code. rev-vdW-DF2 made the structures and vibrations, from starts that learned potentials proposed, and r²SCAN+rVV10, optB88-vdW and RPBE are single points on those structures. optB88-vdW is close kin to rev-vdW-DF2, so their agreement shows little. RPBE has no dispersion, so it binds large fragments too weakly, to the slab and to each other. A star marks what is adsorbed. Energies are electronic, with no zero-point energy unless they say so. PET-MAD ran with D3 dispersion. The slab is Al64Cu24, with its lowest 48 atoms held, in a cell of 1.46 nm² by 25 Å, with a dipole correction. Its k-mesh is 3×3 for structures and 3×3 for energies, which are extrapolated from a Gaussian smearing of 0.2 eV. Each energy had a search for lower electronic states. rev-vdW-DF2's also tested for a magnet, and the other methods have spin only where it found one. In a bond or a structure the slab's atoms are marked (s) and the layer's (l), and z is from the slab's highest atom under the layer alone. Atoms count as bonded within 1.22 times the sum of their covalent radii plus 0.1 Å, and hollows of different stacking aren't told apart. Wavenumbers are with the slab held still, so by the reduced mass the stretch of a bond to one of its atoms is too low, by up to about half where that atom is much the lighter. The layer is held still too, so the stretch of a heavy atom's bond to one of its light atoms can be several times too low. The layer's copies are spectators, and whatever the equation names is added to them. Every structure has that same count, which stay whole on the slab but are arranged anew, and its energy is taken against the layer alone, as its own search arranged it, which needn't be the lowest way. What is added can squeeze the spectators into the rest of a small cell, which can cost more than on a wide face at this coverage. Only a metal atom that is added, bare or in a complex, may bond to spectators, and not if one of its ligands is their like. Any other bond to one counts as another species, and so as another step. Whether such a layer would form, or last at a process's temperature, isn't tested here.", "the_layer_alone_in_rev-vdW-DF2": {"copies_by_their_bonds": {"C to 1 Al": 9}, "it_rebuilds_the_face": "It moves atoms of the slab by up to about 0.8 Å."}, "known_errors": ["Against 9 binding energies of H, O and small molecules on Ru, Rh and Ir, derived from measurements, the mean absolute error was 0.33 eV (29% of the mean size) in rev-vdW-DF2, 0.49 (43%) in r²SCAN+rVV10, 0.33 (29%) in optB88-vdW and 0.29 (25%) in RPBE. In rev-vdW-DF2, all of them were too strong. RPBE's error is mostly that of NH₃ and two alkanes, which it binds too weakly or not at all. In rev-vdW-DF2, 7 differences between them of over 0.2 eV (0.61 on average) were 25% off, and 100% had the right sign. So rev-vdW-DF2 missed our pass mark (0.2 eV and 25%, with differences under 50% off and 85% right in sign). Trends between faces are barely tested. No measured case had a halogen, a precursor or a large ligand, or was on Mo or a compound.", "That check is of clean faces. Among spectators only two values were checked, water's binding among O on Ru and CO's barrier to burning among O on Rh (with 0.44 of a layer, against the measured 0.5), and the mean absolute error was 0.18 eV (20% of the mean size) in rev-vdW-DF2, 0.33 (37%) in r²SCAN+rVV10, 0.18 (21%) in optB88-vdW and 0.27 (30%) in RPBE. These are too few for a pass.", "A lower arrangement may exist. A fragment that is no step's reactant has seldom had such a start.", "Of 161 random states and tops on covered faces, a search twice as long from another seed found one lower by over 0.1 eV for 29 (18%), by 1.12 eV at most, and only a higher one for 25. It found one for 1 of the 2 that had none.", "In 14 random cases with no spin in the narrower cells, VASP's r²SCAN+rVV10 gave the saddles' heights over their two ends within 0.008 eV of this program's on average (1.0% of their mean size), and 0.04 eV at worst."], "search": "The learned potential PET-MAD relaxed 120 starts, and then 96 changes to the lowest. Another learned potential relaxed the lowest again. DFT relaxed 5 of the proposed structures.", "reaction": "Cl(g) → Cl*", "its_energy_eV": {"covered": {"rev-vdW-DF2": -3.34, "r²SCAN+rVV10": -3.55, "optB88-vdW": -3.36, "RPBE": -2.44, "range": "1.11 eV, 35% of their mean size (0.21 eV without RPBE)", "signs": "agree"}, "clean": {"rev-vdW-DF2": -3.9, "r²SCAN+rVV10": -3.91, "optB88-vdW": -3.94, "RPBE": -3.58}}, "rise_from_the_clean_face_eV": {"rev-vdW-DF2": 0.56, "r²SCAN+rVV10": 0.36, "optB88-vdW": 0.57, "RPBE": 1.14, "range": "0.78 eV, 119% of their mean size (0.21 eV without RPBE)", "signs": "agree"}, "in_rev-vdW-DF2": {"bonded": "Cl to 2 Al", "bonded_on_the_clean_face": "Cl to 1 Al", "bonds_to_the_slab_Å": {"Cl1–Al(s)": [2.23, 2.56]}, "bader_charge_e": -0.87, "work_function_eV": {"the_layer_alone": 4.26, "with_it": 4.25}, "wavenumbers_cm-1": "127 137 272", "to_the_nearest_spectators_Å": ["Cl1–H(l) 2.65", "Cl1–H(l) 2.68", "Cl1–H(l) 2.70"], "structure_Å": "Cl1 0.00 0.00 1.08; Al(s) -2.02 -1.29 0.19; Al(s) 0.59 1.20 -0.71; H(l) -0.98 2.34 1.82; H(l) -1.06 -0.70 3.44; H(l) 2.51 0.76 1.71"}, "notes_on_the_results": {"doubts": ["Cl*, with the layer, moves an atom of the slab by about 1.05 Å, so it doesn't simply lie on the face as that was cut."]}, "run_times": ["a search for a fragment's layers with the learned potential PET-MAD (200 atoms): 8,650 s on 16 vCPUs (AMD EPYC).", "anneals by molecular dynamics, and relaxations with a learned potential, and not DFT (151 atoms): 154 s on one shared H100.", "relaxations with a learned potential, and not DFT, 2 runs (151 to 152 atoms): 1 s each on one shared H100.", "rev-vdW-DF2 relaxation of a slab in our DFT code, 10 runs (151 to 152 atoms): 136 to 766 s each on 16 vCPUs (AMD EPYC, Intel Xeon).", "rev-vdW-DF2 single point on a slab in our DFT code, with a search for lower electronic states, 3 runs (151 to 152 atoms): 60 to 453 s each on 16 vCPUs (AMD EPYC, Intel Xeon).", "a search for a fragment's poses with the learned potential PET-MAD (89 atoms): 58 s on 16 vCPUs (AMD EPYC).", "a search for a fragment's poses among spectators with the learned potential PET-MAD (152 atoms): 1,957 s on 16 vCPUs (Intel Xeon).", "r²SCAN+rVV10 single point on a slab in our DFT code, with a search for lower electronic states, 2 runs (151 to 152 atoms): 179 to 237 s each on 16 vCPUs (AMD EPYC, Intel Xeon).", "optB88-vdW single point on a slab in our DFT code, with a search for lower electronic states, 2 runs (151 to 152 atoms): 57 to 71 s each on 16 vCPUs (AMD EPYC).", "RPBE single point on a slab in our DFT code, with a search for lower electronic states, 2 runs (151 to 152 atoms): 45 to 55 s each on 16 vCPUs (AMD EPYC).", "rev-vdW-DF2 force constants of an adsorbate by finite differences in our DFT code (152 atoms): 500 s on 16 vCPUs (Intel Xeon)."]}